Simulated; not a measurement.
{"material": "amorphous Ta₀.₉La₀.₁O₂.₄ on GaSb", "family": "amorphous insulators on silicon, germanium and other cubic channels", "design": {"channel": "GaSb", "host": "Ta", "guest": "La", "share": 0.1, "nitrogen": 0}, "what": "one cell of amorphous Ta₀.₉La₀.₁O₂.₄", "formula": "La3Ta27O72", "method": "Quenched from the melt with the learned potential PET-MAD, which also gave the vibrations, and relaxed with its cell in r²SCAN (our DFT code). The gap with vibrations is from one snapshot, so its difference from the gap at rest is noisy. A gap is at Γ. It passes over one filled level for every 20 anions, and up to as many empty ones that are spread over fewer than ten atoms. The optical permittivity is from r²SCAN in VASP.", "check_against_measurements": {"summary": "This method failed its check, against internal photoemission from one group on 12 channels and photoemission from seven groups on silicon. Between channels, a change in the insulator's conduction edge over the channel's valence edge was 0.68 eV off (root mean square), where 0.5 was allowed and predicting no change gives 0.70. A change of insulator was 0.69 eV off for electrons, against 0.64, and 0.87 for holes, against 0.92. Without silica, both were about twice as far off as predicting no change. Against internal photoemission, the conduction edges of insulators other than silica lay 0.5 eV too low on silicon, on average, and 0.5 eV too high on germanium. Barriers for holes were 0.7 eV too high on average, and Al₂O₃'s and HfO₂'s on silicon 0.9 to 2.3 eV too high. Nine of the alloy channels weren't compared, SiGe among them. The channel's gap, which the barrier for electrons subtracts, is unchecked, as are the density, the permittivity and the bonds.", "properties": {}}, "caveats": ["By our own rule, a cell is partly crystallised if its cations' strongest Bragg peak is over half a perfect crystal's. Glassy ones have 0.15 to 0.4 of it, and some lie between.", "The hybrid's gaps of these glasses can miss those of real films by about 2 eV either way. Silica's is 9.9 eV against a measured 8.9 (Afanas'ev and Stesmans, 2000)."], "quench_ps": 13.8, "partly_crystallised": false, "density_g_cm3": 6.946, "optical_permittivity_zz": 4.045, "gap_ev": {"r2scan": 4.137, "hse06": 5.232, "dielectric_dependent_pbe0": 5.974, "dielectric_dependent_pbe0_with_vibrations": 5.478}, "cations": {"La": {"anions_around": 7.0, "median_bond_angstrom": 2.552}, "Ta": {"anions_around": 6.037, "median_bond_angstrom": 1.99}}, "largest_force_left_ev_angstrom": 0.098, "structure_from_learned_potential": {"lattice_angstrom": [[11.74, 0.0, 0.0], [0.0, 11.74, 0.0], [0.0, 0.0, 11.74]], "sites_fractional": [["O", 0.9928, 0.2419, 0.7236], ["O", 0.173, 0.3118, 0.4448], ["O", 0.1155, 0.5117, 0.9148], ["O", 0.9598, 0.2213, 0.5129], ["Ta", 0.7088, 0.0712, 0.0625], ["O", 0.3264, 0.0836, 0.995], ["O", 0.1976, 0.3756, 0.7361], ["O", 0.8975, 0.0137, 0.5172], ["O", 0.65, 0.1685, 0.5754], ["Ta", 0.9914, 0.8485, 0.7588], ["La", 0.5878, 0.093, 0.7499], ["Ta", 0.7669, 0.891, 0.5395], ["O", 0.1524, 0.8157, 0.2967], ["O", 0.1931, 0.8518, 0.0505], ["Ta", 0.2624, 0.1679, 0.4776], ["O", 0.8588, 0.8274, 0.3823], ["O", 0.1369, 0.5667, 0.5493], ["Ta", 0.7084, 0.831, 0.8827], ["O", 0.4313, 0.3936, 0.8671], ["O", 0.6734, 0.9807, 0.4231], ["O", 0.7133, 0.4502, 0.1735], ["O", 0.7943, 0.971, 0.1512], ["O", 0.4659, 0.8527, 0.3914], ["O", 0.5336, 0.591, 0.3593], ["Ta", 0.7222, 0.5889, 0.0797], ["O", 0.1305, 0.1247, 0.877], ["Ta", 0.1941, 0.9787, 0.9462], ["Ta", 0.6064, 0.3413, 0.2082], ["O", 0.6514, 0.3052, 0.3596], ["O", 0.5309, 0.1087, 0.3362], ["O", 0.7089, 0.7486, 0.0163], ["O", 0.2419, 0.4772, 0.2925], ["O", 0.2366, 0.7732, 0.5819], ["O", 0.5782, 0.0006, 0.1301], ["Ta", 0.5214, 0.7389, 0.7473], ["Ta", 0.1044, 0.3829, 0.3052], ["O", 0.3951, 0.2216, 0.1319], ["La", 0.0515, 0.8556, 0.4648], ["Ta", 0.5419, 0.9542, 0.284], ["Ta", 0.9654, 0.1221, 0.3681], ["O", 0.0952, 0.0653, 0.4658], ["O", 0.3534, 0.4649, 0.515], ["Ta", 0.8098, 0.8219, 0.2325], ["O", 0.6991, 0.9415, 0.6698], ["O", 0.2674, 0.1473, 0.3143], ["Ta", 0.5164, 0.716, 0.4533], ["Ta", 0.3083, 0.0904, 0.1696], ["Ta", 0.3839, 0.501, 0.3644], ["Ta", 0.508, 0.5142, 0.9708], ["O", 0.8987, 0.8197, 0.6122], ["O", 0.3746, 0.1816, 0.8002], ["O", 0.0351, 0.233, 0.2792], ["O", 0.3001, 0.011, 0.5358], ["O", 0.7045, 0.9908, 0.9151], ["O", 0.8526, 0.134, 0.9955], ["O", 0.9563, 0.8091, 0.1451], ["O", 0.1553, 0.0435, 0.1224], ["O", 0.4368, 0.8677, 0.6645], ["O", 0.6609, 0.7642, 0.5073], ["O", 0.9425, 0.3304, 0.9209], ["O", 0.0009, 0.987, 0.2835], ["O", 0.0022, 0.4528, 0.3902], ["Ta", 0.0085, 0.1042, 0.6218], ["Ta", 0.2717, 0.4746, 0.868], ["O", 0.4819, 0.6296, 0.8507], ["Ta", 0.0907, 0.887, 0.1761], ["O", 0.3378, 0.5444, 0.9938], ["O", 0.6479, 0.8328, 0.2562], ["O", 0.3854, 0.9634, 0.2182], ["O", 0.789, 0.6656, 0.209], ["O", 0.5557, 0.163, 0.9438], ["O", 0.6767, 0.7212, 0.7554], ["O", 0.6745, 0.21, 0.1442], ["O", 0.0725, 0.7247, 0.752], ["O", 0.6677, 0.5188, 0.9376], ["O", 0.2935, 0.575, 0.7397], ["O", 0.9171, 0.0475, 0.75], ["O", 0.7457, 0.2131, 0.7949], ["O", 0.8802, 0.5506, 0.0232], ["O", 0.0595, 0.4154, 0.1444], ["Ta", 0.2215, 0.2239, 0.792], ["Ta", 0.9987, 0.4505, 0.0029], ["O", 0.4654, 0.3934, 0.2785], ["O", 0.2748, 0.9368, 0.8131], ["O", 0.8093, 0.1451, 0.3486], ["O", 0.8609, 0.8128, 0.8481], ["Ta", 0.2845, 0.9084, 0.6517], ["O", 0.52, 0.3659, 0.0538], ["Ta", 0.6628, 0.155, 0.4228], ["Ta", 0.8853, 0.1842, 0.8468], ["O", 0.2507, 0.3132, 0.9358], ["La", 0.054, 0.3903, 0.588], ["O", 0.0967, 0.9485, 0.6534], ["O", 0.1751, 0.1718, 0.6361], ["O", 0.5423, 0.8605, 0.852], ["O", 0.3936, 0.2224, 0.5197], ["Ta", 0.2807, 0.6078, 0.5794], ["O", 0.5553, 0.5943, 0.1033], ["O", 0.0544, 0.924, 0.8931], ["O", 0.469, 0.6622, 0.603], ["Ta", 0.4236, 0.2425, 0.9684], ["O", 0.3439, 0.6572, 0.4242]]}, "structure_after_r2scan": {"lattice_angstrom": [[10.765, 0.18, -0.053], [0.18, 12.128, 0.117], [-0.053, 0.117, 11.822]], "sites_fractional": [["O", 0.9964, 0.2453, 0.7218], ["O", 0.1972, 0.3011, 0.4484], ["O", 0.1178, 0.5194, 0.9132], ["O", 0.953, 0.2248, 0.5048], ["Ta", 0.6662, 0.0614, 0.0527], ["O", 0.3174, 0.1219, 0.0032], ["O", 0.1857, 0.3914, 0.7256], ["O", 0.8924, 0.0224, 0.5114], ["O", 0.681, 0.188, 0.5621], ["Ta", 0.9802, 0.883, 0.7771], ["La", 0.5746, 0.1334, 0.7177], ["Ta", 0.7544, 0.9065, 0.5419], ["O", 0.1528, 0.8112, 0.2979], ["O", 0.1939, 0.8715, 0.0452], ["Ta", 0.2755, 0.1467, 0.4821], ["O", 0.8557, 0.8356, 0.3769], ["O", 0.127, 0.5717, 0.5465], ["Ta", 0.7028, 0.7905, 0.9139], ["O", 0.433, 0.393, 0.8534], ["O", 0.6514, 0.9866, 0.4169], ["O", 0.721, 0.4223, 0.1825], ["O", 0.7094, 0.9532, 0.1773], ["O", 0.4513, 0.8675, 0.3997], ["O", 0.5543, 0.5914, 0.3546], ["Ta", 0.7429, 0.5669, 0.1136], ["O", 0.1018, 0.1502, 0.8886], ["Ta", 0.186, 0.0081, 0.96], ["Ta", 0.5865, 0.3278, 0.1909], ["O", 0.602, 0.2922, 0.3485], ["O", 0.502, 0.0971, 0.2995], ["O", 0.7409, 0.7376, 0.0622], ["O", 0.2304, 0.4905, 0.3013], ["O", 0.2345, 0.7785, 0.5744], ["O", 0.5029, 0.0191, 0.1098], ["Ta", 0.5316, 0.694, 0.7383], ["Ta", 0.1234, 0.3667, 0.3074], ["O", 0.4233, 0.24, 0.1292], ["La", 0.0589, 0.8674, 0.4639], ["Ta", 0.5332, 0.9434, 0.2732], ["Ta", 0.9521, 0.1275, 0.3646], ["O", 0.1084, 0.0717, 0.4676], ["O", 0.3708, 0.4788, 0.5048], ["Ta", 0.8, 0.8016, 0.233], ["O", 0.6624, 0.9692, 0.6519], ["O", 0.2756, 0.1476, 0.3199], ["Ta", 0.5289, 0.7287, 0.4272], ["Ta", 0.3407, 0.0957, 0.1751], ["Ta", 0.3944, 0.5166, 0.3544], ["Ta", 0.5446, 0.5175, 0.9424], ["O", 0.8962, 0.8428, 0.629], ["O", 0.3632, 0.2009, 0.7971], ["O", 0.0262, 0.2326, 0.2771], ["O", 0.3136, 0.0016, 0.5795], ["O", 0.659, 0.9358, 0.9342], ["O", 0.823, 0.0995, 0.9798], ["O", 0.9457, 0.8403, 0.1462], ["O", 0.1651, 0.0537, 0.1307], ["O", 0.4127, 0.8175, 0.7372], ["O", 0.6708, 0.7743, 0.5088], ["O", 0.9441, 0.3162, 0.9388], ["O", 0.0078, 0.9967, 0.2893], ["O", 0.9985, 0.4349, 0.3783], ["Ta", 0.0048, 0.1131, 0.6169], ["Ta", 0.2782, 0.4875, 0.8472], ["O", 0.5612, 0.5447, 0.7784], ["Ta", 0.1003, 0.8998, 0.1824], ["O", 0.3668, 0.5682, 0.9517], ["O", 0.62, 0.7935, 0.2819], ["O", 0.3545, 0.9462, 0.2275], ["O", 0.8113, 0.6471, 0.2423], ["O", 0.5577, 0.1556, 0.9341], ["O", 0.6828, 0.7562, 0.744], ["O", 0.6675, 0.1902, 0.1374], ["O", 0.1284, 0.8046, 0.7715], ["O", 0.723, 0.5368, 0.9511], ["O", 0.3091, 0.5872, 0.7223], ["O", 0.9043, 0.0556, 0.745], ["O", 0.7456, 0.2318, 0.7969], ["O", 0.9199, 0.5167, 0.0757], ["O", 0.1232, 0.3739, 0.1391], ["Ta", 0.1928, 0.2438, 0.7886], ["Ta", 0.0342, 0.4239, 0.0134], ["O", 0.4543, 0.4227, 0.2387], ["O", 0.2772, 0.9784, 0.8289], ["O", 0.7839, 0.1473, 0.3412], ["O", 0.8724, 0.7968, 0.8644], ["Ta", 0.2675, 0.8949, 0.6888], ["O", 0.547, 0.369, 0.0215], ["Ta", 0.6229, 0.1539, 0.4221], ["Ta", 0.8893, 0.1838, 0.8596], ["O", 0.2362, 0.331, 0.9293], ["La", 0.035, 0.3976, 0.5714], ["O", 0.0918, 0.9703, 0.6558], ["O", 0.1842, 0.1805, 0.6326], ["O", 0.548, 0.7085, 0.9085], ["O", 0.4459, 0.1647, 0.5087], ["Ta", 0.2827, 0.6215, 0.5621], ["O", 0.568, 0.5771, 0.0965], ["O", 0.0281, 0.9625, 0.9099], ["O", 0.4797, 0.6722, 0.5798], ["Ta", 0.4222, 0.2562, 0.9599], ["O", 0.3423, 0.6669, 0.4035]]}, "run_times": ["r²SCAN and HSE06 on the channel's crystal in our DFT code (8 atoms): 64 s on 16 vCPUs (AMD EPYC).", "melt, quench and vibrations of the glass with PET-MAD, 6 runs (102 atoms): 1,970 to 2,643 s each on 4 vCPUs (AMD EPYC).", "r²SCAN relaxation of the glass in our DFT code, 6 runs (102 atoms): 142 to 890 s each on 16 vCPUs (AMD EPYC, Intel Xeon).", "levels of the glass in our DFT code, once with HSE06 and twice with dielectric-dependent PBE0, 6 runs (102 atoms): 246 to 553 s each on 16 vCPUs (AMD EPYC).", "melt and quench of the insulator on the channel with PET-MAD, 10 runs (243 atoms): 782 to 2,846 s each on 16 vCPUs (AMD EPYC, Intel Xeon).", "r²SCAN relaxation of the stack in our DFT code, 10 runs (243 atoms): 350 to 1,229 s each on 16 vCPUs (AMD EPYC, Intel Xeon)."]}